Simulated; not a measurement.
{"formula": "Co3Rh2Se8", "space_group": "C2/m", "property": "magnetic ground state among collinear orders", "method": {"name": "r²SCAN", "program": "dft", "known_error": "On metals of V to Ni other than oxides and halides in our tests, it told rightly whether a magnet has a net moment or is an antiferromagnet in 82 of 96, made strong magnets' net moments 14% too large on average, and gave moments to 13 of 22 that have no magnetic order. Its competing phases and elements may have used any of our builds. Put on one zero, their energies agreed within 0.13 meV per atom in nine of ten, but about one magnetic run in fifty ended in another state."}, "notes": ["The moments are spins alone, and a site's is that within a sphere whose radius is about 0.4 of its atom's shortest bond.", "A label such as Co1 counts that element's sites, in the structure's order.", "Plain r²SCAN's moments in the antiferromagnetic metals that we tested were about right where the measured ones are large, but 1 to 2 μB too high where those are about 2 μB or less. Plain r²SCAN also gives moments, small or large, to many metals that have no magnetic order.", "Without a U, r²SCAN can turn an insulating sulfide or selenide with moments into a metal, as r²SCAN did GaV₄S₈ in our tests, though most such metals had no gap in HSE06 either."], "caution": "Some of these results are doubtful; see the notes after them.", "structure": {"cell": {"a": 10.483, "b": 7.272, "c": 8.135, "beta": 129.78}, "sites": [["Co", "2a", 0, 0, 0], ["Co", "4h", 0, 0.2594, 0.5], ["Rh", "4i", 0.2611, 0, 0.007], ["Se", "4i", 0.0347, 0, 0.341], ["Se", "4i", 0.4555, 0, 0.6508], ["Se", "8j", 0.2166, 0.2482, 0.1782]], "relaxed_in": "r²SCAN", "starting_structure": "a calculated one, made by putting other elements into a structure from the Materials Project or the Crystallography Open Database and relaxing it with the learned potential PET-OMat"}, "values": {"magnetic_order": "antiferromagnetic", "kind_of_order_is_decided_in_this_method": true, "net_moment_μB_per_formula_unit": 0.0, "site_moments_μB": {"Co1": [2.01, -2.01]}, "list_of_orders": [{"order": "the ground state's order (spins opposed in all of the Co1–Co1 pairs at 6.38 Å, all at 7.23 Å and none at 7.26 Å)", "energy_meV_per_magnetic_atom": -5.4}, {"order": "spins opposed in half of the Co1–Co1 pairs at 6.38 Å, half at 7.23 Å and all at 7.26 Å", "energy_meV_per_magnetic_atom": -3.1}, {"order": "parallel spins", "energy_meV_per_magnetic_atom": 0}, {"order": "spins opposed in all of the Co1–Co1 pairs at 6.38 Å, none at 7.23 Å and none at 7.26 Å", "energy_meV_per_magnetic_atom": 32}]}, "ground_state": {"method": "r²SCAN", "program": "dft", "energy_above_hull_meV_per_atom": 36}, "notes_on_the_results": {"notes": ["By their coarse meshes of k-points, the list's energies can be several meV off.", "Spins are opposed in all of the Co1–Co1 pairs at 6.38 Å and in all at 7.23 Å. The spins form alternating (100) layers, 4.0 Å apart. With its spins parallel, the net moment is 2.27 μB per formula unit, which counts the spin outside the spheres too.", "This is the lowest state found from 19 collinear starts. The list's distances and energies, per magnetic atom, are from rougher runs with fewer k-points, on the structure relaxed from parallel spins. With the two compared states relaxed and with the full k-points, this state lies 5.4 meV per magnetic atom below parallel spins. The list leaves out further states, from +26 up. The atoms that count as magnetic here are 1/3 of the Co.", "By our own fit to the orders' energies, the couplings compete. So a non-collinear order, which this search leaves out, may be lower."]}}